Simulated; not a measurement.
{"formula": "Hf3ZrO8", "space_group": "P1", "property": "piezoelectric response", "method": {"name": "r²SCAN, from the Berry phases and stresses of strained cells, the Born charges and the vibrations at Γ, at 0 K", "program": "dft", "known_error": "In our tests of r²SCAN on three crystals like wurtzite, d₃₃ was 2 to 20% from the measured one, and a soft crystal's coefficients, or those whose electrons' and atoms' parts largely cancel, can be much further off."}, "notes": ["The coefficients are the independent ones of one domain, in Voigt's notation, with x along a and y in the plane of a and b. e is for a held strain, and d for a free crystal.", "The values leave out spin–orbit coupling.", "The remaining notes are on the crystal's structure and ground state.", "The gap in r²SCAN is typically 20 to 30% too narrow, by our tests."], "values": {"largest_longitudinal_e_C_per_m2": 1.4, "largest_longitudinal_d_pC_per_N": 3.1, "largest_shear_d_pC_per_N": 7.1, "size_of_hydrostatic_d_pC_per_N": 7.2, "largest_longitudinal_g_mV_m_per_N": 16.0, "largest_thickness_coupling_k2_percent": 2.7, "largest_shear_thickness_coupling_k2_percent": 2.1, "largest_clamped_film_e31f_C_per_m2": 1.48, "largest_harvesting_figure_GPa": 10.5, "e_C_per_m2": {"e11": -0.02, "e12": -0.03, "e13": 0.07, "e14": 0.01, "e15": -0.01, "e16": 0.66, "e21": -1.55, "e22": -1.32, "e23": -1.83, "e24": 0.04, "e25": 0.04, "e26": 0.17, "e31": -0.02, "e32": -0.05, "e33": -0.03, "e34": -0.29, "e35": 0.01, "e36": 0.02}, "d_pC_per_N": {"d11": -0.2, "d12": -0.1, "d13": 0.3, "d14": 0.2, "d15": 0.0, "d16": 7.0, "d21": -2.0, "d22": -1.7, "d23": -3.6, "d24": 0.5, "d25": 0.3, "d26": 1.9, "d31": 0.0, "d32": -0.1, "d33": -0.1, "d34": -3.2, "d35": 0.1, "d36": 0.2}}, "structure": {"cell": {"a": 5.041, "b": 5.069, "c": 5.256, "alpha": 90.09, "beta": 90.01, "gamma": 90.15}, "sites": [["Hf", "1a", 0, 0, 0], ["Hf", "1a", 0, 0.5007, 0.4353], ["Hf", "1a", 0.5346, 0.5004, 0.9356], ["Zr", "1a", 0.5329, 0.0008, 0.4989], ["O", "1a", 0.1954, 0.1417, 0.3358], ["O", "1a", 0.2008, 0.6429, 0.1035], ["O", "1a", 0.3369, 0.1406, 0.8374], ["O", "1a", 0.3373, 0.6371, 0.6027], ["O", "1a", 0.7301, 0.2514, 0.1981], ["O", "1a", 0.7312, 0.7498, 0.2353], ["O", "1a", 0.8069, 0.2504, 0.7001], ["O", "1a", 0.8076, 0.7491, 0.7367]], "relaxed_in": "r²SCAN", "starting_structure": "an ordered model of a disordered alloy, made by putting other elements into a structure from the Materials Project or the Crystallography Open Database and relaxing it with the learned potential PET-OMat"}, "ground_state": {"method": "r²SCAN", "program": "dft", "energy_above_hull_meV_per_atom": 20, "magnetic_order": "none"}, "notes_on_the_results": {"notes": ["Elastic constants, with the atoms free and no field: C₁₁ = 411, C₁₂ = 132, C₁₃ = 146, C₂₂ = 404, C₂₃ = 110, C₃₃ = 383, C₄₄ = 91.5, C₅₅ = 133 and C₆₆ = 94.2 GPa, among others.", "The longitudinal e is largest in size along (x, y, z) = (0.05, −0.87, 0.50), at +1.40 C/m². Of that, −0.22 comes from the electrons with the atoms held, and +1.62 from the atoms' shifts.", "A plate's most nearly longitudinal thickness vibration has a coupling k² of up to 2.7%, with the plate's normal along (x, y, z) = (0.04, −0.76, 0.65). Along it, the static permittivity with the cell held is 21.8, and the stiffness against stretching is 345 GPa. A shear thickness vibration's k² is up to 2.1%, with the normal along (x, y, z) = (1.00, 0.04, 0.00). Its motion is along (x, y, z) = (−0.04, 1.00, 0.04), with an e of 0.66 C/m² in size and a stiffness at zero field of 94.4 GPa. The static permittivity along that normal is 24.7.", "In a film that its substrate holds in the plane, the transverse coefficient e₃₁,f, which is the charge on its faces for a stretch in the plane, is up to 1.48 C/m² in size, with the film's normal along (x, y, z) = (0.09, 1.00, 0.00). With that normal, e₃₁,f is −1.48 C/m² for a stretch along (x, y, z) = (−0.10, 0.01, 0.99), against −1.18 for one across that. Of the −1.48, −0.53 comes from the electrons with the atoms held, and −0.95 from the atoms' shifts. The harvesting figure e₃₁,f²/ε is up to 10.5 GPa, with the normal along (x, y, z) = (0.10, 1.00, 0.02), where the film's relative permittivity is 23.7.", "In size, the largest longitudinal d is 3.1 pC/N, along (x, y, z) = (0.04, −0.68, 0.73). The largest voltage coefficient g of a plate with electrodes on its faces, which is d over the free crystal's permittivity, both along its normal, is 16.0 mV m/N, along (x, y, z) = (0.04, −0.64, 0.77). The largest shear coefficient of any cut is 7.1 pC/N in size, with the field along (x, y, z) = (1.00, 0.06, 0.00), and the shear in a plane that contains the field. The hydrostatic coefficient, which is the polarisation that an equal pressure on all sides gives, is 7.2 pC/N in size."]}, "run_times": {"this_property": ["r²SCAN DFPT Γ-point phonons, permittivity and Born charges with their ground state (12 atoms, 90 k-points, 90-point k-mesh for the density and further k-points of its own for the field's response): 76 s on 16 vCPUs (Intel Xeon).", "r²SCAN single point with Berry-phase polarisation, 13 runs (12 atoms, 5×5×5 k-mesh): 58 to 70 s each on 4 vCPUs (AMD EPYC), summing to 14 min.", "Together these used 75 vCPU-minutes."]}}